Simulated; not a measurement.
{"formula": "MnNi5Si", "space_group": "P4/mmm", "property": "plasma frequency and Fermi velocity", "method": {"name": "r²SCAN", "program": "The DFT code and BoltzTraP2 26.3.1", "known_error": "In our tests on 28 metals, its plasma frequencies missed the measured ones by 13% in the median and were mostly too high, most of all in the magnets Fe and FeSn, at 1.7 and 2.6 times the measured."}, "notes": ["BoltzTraP2 interpolated the bands from 224 irreducible k-points. The sums over the Fermi surface are at 300 K, without spin–orbit coupling. The plasma frequency is Drude's, unscreened. All electrons are taken to have one mean free path λ, which isn't calculated. Correlations that make electrons heavier are left out.", "These are the figures of the magnetic order that is given, and can change much with that order.", "The remaining notes are on the crystal's structure and ground state.", "r²SCAN can give a metal moments that are too large, or that the real one lacks, and can choose the wrong order."], "values": {"plasma_frequency_eV": 4.52, "rms_fermi_velocity_1e5_m_per_s": 3.34, "resistivity_times_mean_free_path_1e-16_ohm_m2": 10.1, "lowest_plasma_frequency_eV": 4.42, "highest_plasma_frequency_eV": 4.56, "resistivity_times_mean_free_path_along_best_axis_1e-16_ohm_m2": 10.0, "resistivity_times_mean_free_path_along_worst_axis_1e-16_ohm_m2": 10.1, "spin_polarisation_of_current_percent": 46}, "structure": {"cell": {"a": 3.584, "c": 6.297}, "sites": [["Mn", "1a", 0, 0, 0], ["Ni", "1c", 0.5, 0.5, 0], ["Ni", "4i", 0, 0.5, 0.2824], ["Si", "1d", 0.5, 0.5, 0.5]], "relaxed_in": "r²SCAN", "starting_structure": "a calculated one from the Alexandria database"}, "ground_state": {"method": "r²SCAN", "program": "dft", "energy_above_hull_meV_per_atom": 119, "magnetic_order": "ferromagnetic"}, "notes_on_the_results": {"notes": ["The plasma frequency is 4.56 eV in the ab plane and 4.42 along c, with a root mean square of 4.52.", "The resistivity times λ is 10.1 × 10⁻¹⁶ Ω m² in the ab plane and 10.0 along c, with a harmonic mean of 10.1.", "The mean plasma frequency is 3.86 eV for the majority spin and 2.34 eV for the minority spin, which add in squares. In these sums the two spins have 0.25 and 0.56 states per eV and atom, with root-mean-square velocities of 5.17 and 2.07 × 10⁵ m/s. With one relaxation time, the current's spin polarisation is 46%, in favour of the majority spin."]}, "run_times": {"this_property": ["r²SCAN single point with band energies, 3 runs (7 atoms, 1,152 k-points, spin-polarised): from 10 s (bands at 90 k-points) to 19 s (bands at 320 k-points) on 16 vCPUs (Intel Xeon), summing to 48 s.", "BoltzTraP2, band interpolation and Boltzmann transport, 2 runs (7 atoms, 13 bands): 23 s (90 irreducible k-points) and 25 s (224 irreducible k-points) on 4 vCPUs (AMD EPYC).", "Together these used 16 vCPU-minutes."]}}